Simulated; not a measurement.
{"formula": "Ba3Ca2Si2N6", "space_group": "C2/c", "property": "lattice thermal conductivity", "of": {"temperature_K": 300}, "method": {"name": "the phonons' Boltzmann equation with three-phonon, four-phonon and isotope scattering, and wave-like tunnelling between branches, on forces from r²SCAN", "program": "The DFT code, phono3py 4.13 and FourPhonon 1.3, with our own scripts for the force constants", "known_error": "In our test of r²SCAN near 300 K on 44 crystals that are bonded in three dimensions, it lay typically 13% above single crystals' measured values and 50% above polycrystals', and one in ten was off by a factor of 2."}, "notes": ["The crystal is taken as perfectly ordered, and any mixing of its elements on one kind of site, as in a solid solution, would usually lower the conductivity, and greatly if their masses differ widely.", "The conductivity is a mean over directions, for the perfect lattice as it is at 0 K, whether or not that survives to this temperature.", "The force constants were fitted to the forces in 70 randomly displaced supercells, with Born charges found by perturbation theory with r²SCAN.", "The strongest bonds set the cubic forces' share, which says little of a loosely held atom.", "The carriers' medians are weighted by the heat that each mode carries, and that of the free path needn't be the product of the other two. These medians follow whichever modes still carry the heat, so more scattering can raise them.", "Branches are counted from the lowest at each wavevector.", "The phonons' mesh has 210 wavevectors, and a listed mode's share of the heat is that of all its equivalent wavevectors together. The modes nearest Γ also stand for the longer waves that the mesh misses, so their shares, and those of the lowest frequencies, depend on the mesh.", "Tunnelling between branches is in the conductivity, and is left out of the shares of the heat and of the medians.", "The grains' walls are taken to scatter every phonon. The values by axis within one grain have the bulk crystal's tunnelling.", "An element's sites are numbered in the order in which the structure lists them.", "Wavevectors q are in the reciprocal axes of the conventional cell.", "The remaining notes are on the crystal's structure and ground state.", "The gap in r²SCAN is typically 20 to 30% too narrow, by our tests."], "values": {"conductivity_W_per_m_K": 2.6, "conductivity_by_axis_W_per_m_K": {"a": 2.9, "b": 2.5, "c": 2.5}, "principal_conductivities_W_per_m_K": [2.4, 2.5, 2.9], "isotopically_pure_conductivity_W_per_m_K": 2.6, "conductivity_in_100_nm_grains_W_per_m_K": 1.9, "conductivity_by_axis_within_one_100_nm_grain_W_per_m_K": {"a": 2.1, "b": 1.7, "c": 2.0}, "frequency_below_which_heat_is_carried_in_100_nm_grains_cm-1": {"50%": 57, "90%": 258}, "percent_of_heat_by_the_lowest_three_branches_in_100_nm_grains": 49, "lattice_thermal_diffusivity_mm2_per_s": 1.4, "isochoric_heat_capacity_MJ_per_m3_K": 1.85, "heat_carriers": {"median_free_path_nm": 29, "median_speed_km_per_s": 2.4, "median_lifetime_ps": 11, "percent_of_heat_capacity_that_carries_half_the_heat": 0.7}, "frequency_below_which_heat_is_carried_cm-1": {"50%": 48, "90%": 197}, "percent_of_heat_by_frequency_cm-1": {"0 to 50": 57, "50 to 100": 24, "100 to 150": 5, "150 to 200": 4, "200 to 250": 2, "250 to 300": 2, "300 to 350": 1, "over 350": 5}, "percent_of_heat_by_branch": {"1": 24, "2": 23, "3": 15, "4": 4, "5": 7, "6": 2, "7 to 78": 25}, "modes_that_carry_the_most_heat": [{"branch": 3, "at": "q = (1/5, 0, 0)", "equivalent_wavevectors": 2, "frequency_cm-1": 39, "speed_km_per_s": 5.6, "lifetime_ps": 20, "percent_of_heat": 3.9}, {"branch": 2, "at": "q = (1/5, 0, 0)", "equivalent_wavevectors": 2, "frequency_cm-1": 19, "speed_km_per_s": 2.8, "lifetime_ps": 74, "percent_of_heat": 3.6}, {"branch": 3, "at": "q = (0, 1/7, 0)", "equivalent_wavevectors": 2, "frequency_cm-1": 32, "speed_km_per_s": 4.5, "lifetime_ps": 26, "percent_of_heat": 3.5}, {"branch": 1, "at": "q = (0, 1/7, 0)", "equivalent_wavevectors": 2, "frequency_cm-1": 19, "speed_km_per_s": 2.5, "lifetime_ps": 79, "percent_of_heat": 3.3}, {"branch": 2, "at": "q = (0, 1/7, 0)", "equivalent_wavevectors": 2, "frequency_cm-1": 21, "speed_km_per_s": 2.9, "lifetime_ps": 54, "percent_of_heat": 3.0}, {"branch": 3, "at": "q = (1/5, 1/7, 0)", "equivalent_wavevectors": 4, "frequency_cm-1": 50, "speed_km_per_s": 4.1, "lifetime_ps": 13, "percent_of_heat": 2.5}, {"branch": 1, "at": "q = (0, 1/7, 1/3)", "equivalent_wavevectors": 4, "frequency_cm-1": 26, "speed_km_per_s": 2.5, "lifetime_ps": 30, "percent_of_heat": 2.5}, {"branch": 1, "at": "q = (1/5, 1/7, 0)", "equivalent_wavevectors": 4, "frequency_cm-1": 25, "speed_km_per_s": 2.7, "lifetime_ps": 27, "percent_of_heat": 2.2}], "heat_capacity_weighted_anharmonic_linewidth_percent_of_frequency": 1.7, "cubic_forces_at_classical_thermal_displacements_percent_of_harmonic": 15, "four_phonon_percent_of_heat_carrying_phonons_scattering": 7, "tunnelling_percent_of_conductivity": 11}, "structure": {"cell": {"a": 10.06, "b": 6.833, "c": 13.288, "beta": 101.51}, "sites": [["Ba", "4e", 0, 0.0964, 0.25], ["Ba", "8f", 0.0599, 0.2373, 0.9923], ["Ca", "8f", 0.152, 0.4406, 0.7174], ["Si", "8f", 0.221, 0.3511, 0.4205], ["N", "8f", 0.0637, 0.4535, 0.3707], ["N", "8f", 0.1671, 0.1036, 0.6613], ["N", "8f", 0.2126, 0.0908, 0.4461]], "relaxed_in": "r²SCAN", "starting_structure": "a calculated one from the Materials Project"}, "ground_state": {"method": "r²SCAN", "program": "dft", "energy_above_hull_meV_per_atom": 0, "magnetic_order": "none"}, "notes_on_the_results": {"notes": ["The direction of the lowest principal value lies 9° from the normal to a and b.", "The conductivity would be 7% higher without four-phonon scattering, and 1% lower in the relaxation-time approximation.", "Our own correction for the longest sound waves, which phono3py's mesh samples poorly, gives 15% of the conductivity.", "Tunnelling isn't calculated again for the mean values without four-phonon scattering, with one isotope of each element and in grains, but is held at 0.29 W/(m K).", "By the fitted force constants, the lowest optical mode at Γ is 53 cm⁻¹, moving the atoms mostly along a, with 93% of its kinetic energy on Ba (91% on Ba2); and the lowest mode of the waves that double the cell, at q = (0, 0, 1/2), is 32 cm⁻¹, moving the atoms mostly along a, with 73% of its kinetic energy on Ba (55% on Ba2 and 18% on Ba1) and 11% on Ca. Under 40 cm⁻¹ the fit can be off by tens of cm⁻¹, and can hide a weak instability.", "A separate calculation of its harmonic spectrum, by frozen waves, found no imaginary mode at its own wavevectors."]}, "run_times": {"this_property": ["Drawing of randomly displaced supercells: 3 s on 4 vCPUs (Intel Xeon).", "r²SCAN single point, 51 runs: from 29 s (78 atoms, 6 k-points) to 6.5 min (130 atoms, 4 k-points) on 4 vCPUs, summing to 84 min.", "r²SCAN single point, 22 runs: from 15 s (78 atoms, 6 k-points) to 52 s (130 atoms, 2×2×2 k-mesh) on 16 vCPUs, summing to 10 min.", "r²SCAN single point (130 atoms, 6 k-points): 3 s on one H100 GPU.", "r²SCAN DFPT permittivity and Born charges with their ground state (26 atoms, 36 k-points, further k-points of its own for the field's response): 27 s on 16 vCPUs (AMD EPYC).", "phono3py and FourPhonon, phonon Boltzmann transport with three-phonon scattering and randomly sampled four-phonon processes, after a fit of force constants to given forces (26 atoms, 210 three-phonon q-points): 8.5 min on 16 vCPUs (AMD EPYC).", "Together these used 11 vCPU-hours and 3 s of an H100."]}}